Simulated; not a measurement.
{"material": "an amorphous solid of 15.0% Ga, 25.0% Ge, 60.0% Se by atoms", "nominal_atomic_percent": {"Ga": 15.0, "Ge": 25.0, "Se": 60.0}, "how_its_cells_were_made": "A learned potential (a NEP) cooled 6 melts of about 100 atoms (starting temperature 1200 K) at 0.7 K/ps, under 0.3 GPa, and another, PET-MAD, annealed them. VASP, in r²SCAN+rVV10 without spin, then relaxed each glass's atoms and volume at 0 K. The melts were cooled under a load, which was chosen to bring six trial glasses near their measured densities. So fast a quench leaves more disorder than a real glass has, and the composition may really crystallise or unmix.", "cell": "Number 6 of 6. One cell's values scatter about the glass's.", "atoms_in_the_cell": {"Ga": 16, "Ge": 26, "Se": 62}, "structure": {"method": "A learned potential's quench, last relaxed in r²SCAN+rVV10 by our DFT code.", "cubic_cell_side_angstrom": 14.326, "positions_angstrom": {"Ga": [[1.1, 12.06, 3.36], [0.94, 11.05, 6.98], [8.78, 3.75, 4.34], [1.54, 6.78, 0.24], [13.46, 3.22, 8.34], [1.81, 1.06, 9.66], [6.85, 4.16, 7.67], [4.5, 6.52, 9.76], [1.05, 9.91, 0.25], [3.07, 1.43, 3.0], [12.85, 9.88, 11.87], [3.26, 9.21, 8.45], [9.8, 7.52, 3.67], [12.02, 9.86, 7.68], [0.53, 3.25, 0.5], [4.22, 10.12, 4.61]], "Ge": [[2.47, 3.33, 6.94], [6.65, 5.93, 12.56], [5.03, 13.33, 11.3], [6.83, 9.23, 11.1], [1.01, 14.22, 0.53], [9.48, 14.24, 14.0], [10.16, 9.81, 10.4], [1.36, 8.71, 3.74], [9.42, 13.65, 3.41], [9.36, 14.16, 10.61], [1.68, 4.86, 3.28], [13.08, 1.81, 11.72], [9.85, 2.39, 7.65], [12.78, 6.4, 13.04], [12.26, 6.66, 9.82], [12.17, 12.4, 5.24], [7.5, 5.02, 1.0], [6.41, 12.5, 13.39], [6.6, 0.82, 8.73], [7.75, 9.69, 3.77], [2.87, 5.88, 6.52], [6.71, 1.59, 2.08], [0.84, 0.5, 6.11], [10.72, 5.87, 6.47], [1.86, 13.72, 12.49], [5.1, 6.9, 5.67]], "Se": [[0.01, 8.1, 1.65], [4.66, 5.05, 11.63], [12.05, 11.19, 9.85], [3.25, 3.4, 4.41], [0.0, 2.77, 6.09], [8.1, 8.06, 5.34], [4.96, 9.27, 6.75], [8.08, 10.67, 9.64], [7.27, 0.92, 14.21], [10.85, 13.46, 1.35], [13.98, 3.96, 2.59], [10.64, 9.11, 12.55], [6.71, 4.03, 5.29], [10.81, 3.43, 5.62], [3.09, 5.57, 1.57], [13.99, 7.79, 11.11], [5.37, 13.11, 8.86], [13.0, 5.6, 7.77], [2.28, 6.92, 8.67], [6.41, 7.01, 0.36], [5.16, 0.23, 3.26], [0.06, 14.04, 10.79], [8.2, 4.24, 13.21], [13.16, 11.29, 3.42], [8.95, 1.8, 2.86], [0.95, 0.26, 3.66], [3.21, 11.85, 12.09], [7.4, 1.28, 10.88], [11.48, 5.08, 11.32], [6.39, 10.02, 13.23], [0.99, 6.42, 4.97], [2.64, 1.91, 0.66], [11.32, 0.18, 4.77], [11.77, 1.58, 8.8], [1.93, 11.01, 9.09], [8.41, 0.56, 7.12], [13.82, 11.33, 13.42], [6.19, 11.32, 3.64], [3.74, 8.32, 3.2], [2.68, 0.15, 7.58], [8.8, 12.48, 12.54], [1.07, 3.34, 9.74], [10.55, 1.3, 12.33], [11.86, 6.81, 4.5], [2.29, 8.48, 13.13], [3.53, 1.03, 11.48], [4.53, 8.85, 10.54], [9.4, 5.31, 2.47], [13.41, 1.43, 14.19], [13.96, 9.1, 6.64], [7.96, 7.15, 11.02], [5.13, 2.63, 8.34], [10.52, 11.1, 6.31], [6.15, 6.43, 8.02], [9.42, 9.43, 2.22], [8.91, 4.12, 8.88], [2.41, 11.48, 1.5], [5.75, 3.71, 1.89], [13.71, 13.04, 7.0], [10.55, 8.06, 8.71], [2.57, 11.8, 5.29], [0.63, 4.98, 13.13]]}}, "density": {"method": "The volume that VASP's r²SCAN+rVV10 gave after the learned potential's quench.", "known_error": "It was about 4% under the measured density in 32 chalcogenide glasses and films.", "g_per_cm3": 4.46}, "thermal_conductivity": {"method": "Calculated by the harmonic theory of Allen and Feldman, in r²SCAN+rVV10 without spin, by our plane-wave PAW DFT code. That relaxed the cell's atoms again at its volume, to 0.003 eV/Å, and found its force constants by perturbation theory, at 420 eV and Γ. They were interpolated to 4×4×4 wavevectors, with the long-ranged forces of the Born charges. A mode's diffusivity sums its couplings to the others by the heat flux, and we gave that sum's delta function a Gaussian's standard deviation of 0.42 meV, which is four spacings of the lower half of the modes. The modes have Bose–Einstein statistics, and the structure is frozen at every temperature. Anharmonicity, the long free paths of sound waves, any electrons' heat and a film's interfaces are left out.", "known_error": "It usually reads low, and it failed its check on changes. For about 35 chalcogenide glasses and films at room temperature, it gave a median of about 0.75 of the measured value, and 0.6 to 1.15 for eight in ten. Most bulk selenides read about 0.7, as did Ge₂Sb₂Te₅, the best-measured film, while one laboratory's films and two Te-rich glasses mostly read high. It followed the changes among bulk Ge–Ga–Se glasses, but among like tellurides it did worse than assuming none. Other temperatures are unchecked, and many such glasses soften or crystallise below 600 K.", "at_300_k_w_per_m_k": 0.182, "along_x_y_and_z_at_300_k_w_per_m_k": [0.171, 0.173, 0.203], "by_temperature_w_per_m_k": {"100 K": 0.157, "150 K": 0.171, "200 K": 0.177, "250 K": 0.18, "300 K": 0.182, "400 K": 0.184, "500 K": 0.185, "600 K": 0.185}}, "dielectric_response": {"method": "Perturbation theory in r²SCAN+rVV10 by our DFT code, on one shifted k-point, with the ions' part from the harmonic modes at Γ. One soft mode can dominate that part in a cell.", "known_error": "These weren't checked against measurements, and defect levels in a quenched cell's gap can inflate them. In 99 chalcogenide cells the electronic constant was a median 6% above that of a method in VASP, and the static one 9%. In this cell, the program warned that the k-points may be too few for this response.", "electronic_dielectric_constant": 7.39, "static_dielectric_constant": 12.2, "mean_born_charges_e": {"Ga": 2.48, "Ge": 2.25, "Se": -1.58}}, "run_times": ["r²SCAN+rVV10 relaxation, perturbation theory with a field and Allen–Feldman sums in our DFT code (104 atoms): 3,329 s on 16 vCPUs (AMD EPYC)."]}